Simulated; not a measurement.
{"formula": "Cu2AuPS4", "space_group": "I-42m", "property": "lattice thermal conductivity", "of": {"temperature_K": 600}, "method": {"name": "the phonons' Boltzmann equation by relaxation times, with three-phonon and isotope scattering, and wave-like tunnelling between branches, on forces from r²SCAN", "program": "The DFT code and phono3py 4.13, with our own scripts for the force constants", "known_error": "In our tests near 300 K, some in PBEsol, crystals that were too anharmonic for this method or had imaginary modes came out at 0.3 to 4 times the measured value."}, "notes": ["Cu and Au are ordered here on sites with like surroundings, over which a real sample may mix them at random. The conductivity is the ordered model's. Scattering by disorder is left out, so the disordered alloy's may be several times lower, above all where it mixes unlike masses.", "Wavevectors q are in the reciprocal axes of the conventional cell.", "The values leave out spin–orbit coupling.", "The remaining notes are on the crystal's structure and ground state.", "r²SCAN puts Cu's and Ag's filled d levels too high, so such a compound's gap is typically 0.6 to 1.1 eV too narrow, and can close."], "caution": "Some of these results are doubtful; see the notes after them.", "structure": {"cell": {"a": 5.42, "c": 9.953}, "sites": [["Cu", "4d", 0, 0.5, 0.25], ["Au", "2a", 0, 0, 0], ["P", "2b", 0, 0, 0.5], ["S", "8i", 0.2173, 0.2173, 0.3738]], "relaxed_in": "r²SCAN", "starting_structure": "a calculated one from the Alexandria database"}, "values": {"conductivity_W_per_m_K": null}, "ground_state": {"method": "r²SCAN", "program": "dft", "energy_above_hull_meV_per_atom": 59, "magnetic_order": "none"}, "notes_on_the_results": {"notes": ["The conductivity isn't settled, since the fitted force constants give imaginary phonons, among them a long sound wave of 11i cm⁻¹ at q = (0, 0, 1/5) (in the Brillouin zone of I-42m), moving the atoms mostly perpendicular to c, with 69% of its kinetic energy on Au, 15% on Cu and 14% on S, so the crystal may be unstable at 0 K in this method, though the error from the fit or the k-points can be as large in a soft mode.", "With the imaginary modes simply left out, phono3py gives 0.46 W/(m K) at 600 K, as a mean over directions, with principal values from 0.41 to 0.48. That is by relaxation times and tunnelling, and without four-phonon scattering. It may be far off, and counts as no value. In our test in DFT, five real crystals with modes of up to 110i cm⁻¹ came out at 0.3 to 1.9 times their measured conductivities.", "Its harmonic spectrum, by frozen waves, leaves it unsettled whether any mode is imaginary. The lowest came out at 6i cm⁻¹ at Γ."]}, "run_times": {"this_property": ["Drawing of randomly displaced supercells: 2 s on 4 vCPUs (AMD EPYC).", "r²SCAN single point, 46 runs: from 7 s to 16 s (both of those: 40 atoms, 12 k-points) on 16 vCPUs (AMD EPYC), summing to 8.0 min.", "r²SCAN single point, 98 runs: from 13 s (24 atoms, 12 k-points) to 28 s (40 atoms, 9 k-points) on 4 vCPUs (AMD EPYC), summing to 35 min.", "r²SCAN DFPT permittivity and Born charges with their ground state (8 atoms, 144 k-points, further k-points of its own for the field's response): 21 s on 16 vCPUs (AMD EPYC).", "phono3py, harmonic phonons, after a fit of force constants to given forces (8 atoms, 1,210 q-points): 18 s on 16 vCPUs (AMD EPYC).", "phono3py, phonon Boltzmann transport by relaxation times with three-phonon scattering, after a fit of force constants to given forces (8 atoms, 1,210 q-points): 68 s on 16 vCPUs (AMD EPYC).", "Together these used 5.0 vCPU-hours."]}}